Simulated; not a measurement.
{"formula": "Cs3RbCd2F9", "space_group": "P-3m1", "property": "Bader charges", "method": {"name": "r²SCAN, with Bader's analysis of the density", "program": "our DFT code", "known_error": "In our tests on over 100 crystals, our DFT code's and VASP's mean charges of an element differed by 0.01 e in the median, and by about 0.3 e at most, in perchlorates, where our DFT code's match a calculation with all the electrons."}, "notes": ["A Bader charge is not an oxidation state: in a salt it's usually smaller, and in an alloy it also counts how the atoms share the space.", "Our own script averages the atoms' charges, and gives any maximum of the density on a bond between two like atoms of a non-metal or metalloid to those atoms.", "Electrons between the atoms, as in an electride, count as an atom's unless the density has a maximum there.", "The remaining notes are on the crystal's structure and ground state.", "Without a U, r²SCAN can turn an insulating oxide or halide with moments into a metal.", "r²SCAN can give a metal moments that are too large, or that the real one lacks, and can choose the wrong order."], "caution": "The crystal's structure or ground state is in some doubt; see the notes after the results.", "values": {"mean_charges_e": {"Cs": 0.92, "Rb": 0.9, "Cd": 1.56, "F": -0.76}, "mean_basin_volumes_Å3": {"Cs": 35.2, "Rb": 22.5, "Cd": 13.3, "F": 16.1}}, "structure": {"cell": {"a": 6.514, "c": 8.153}, "sites": [["Cs", "1a", 0, 0, 0], ["Cs", "2d", "1/3", "2/3", 0.3406], ["Rb", "1b", 0, 0, 0.5], ["Cd", "2d", "1/3", "2/3", 0.8544], ["F", "3e", 0.5, 0, 0], ["F", "6i", 0.1801, 0.8199, 0.7006]], "relaxed_in": "r²SCAN", "starting_structure": "a calculated one from the Alexandria database"}, "ground_state": {"method": "r²SCAN", "program": "our DFT code", "energy_above_hull_meV_per_atom": 20, "magnetic_order": "ferromagnetic", "kind_of_order_is_decided_in_this_method": false}, "notes_on_the_results": {"notes": ["The remaining notes are on the crystal's structure and ground state.", "The magnetic order is undecided, since a rougher run with opposed spins, which are slight within the atomic spheres, ended near or below parallel spins and wasn't followed up.", "The ground state's Fermi level lies about 0.2 eV below a gap of about 5.0 eV, with 1 hole between them for every 15 atoms."]}, "run_times": {"this_property": ["Our DFT code, r²SCAN single point with Bader charges (15 atoms, 384 k-points, spin-polarised): 18 s on 16 vCPUs (AMD EPYC)."]}}